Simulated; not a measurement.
{"material": "Ta₅B₆ on GaN(10-10)", "family": "contacts to nitride semiconductors", "design": {"semiconductor": "GaN", "face": "(10-10)", "contact": "Ta5B6"}, "name": "Ta₅B₆ on GaN(10-10)", "semiconductor": "GaN", "semiconductor_face": "(10-10)", "contact": "Ta5B6", "contact_structure": "relaxed from COD 1511648", "contact_space_group": "Cmmm", "spin": "none, so any magnetic order is left out", "terminating_element": null, "segregated_element": null, "method": "Periodic cells of alternating semiconductor and contact, each with two interfaces and its own orientation of the contact, which takes the strain. The learned potential PET-MAD chose each cell's endings and arrangement. Our DFT code then relaxed all but the semiconductor's middle in r²SCAN (PAW, 480 eV). A barrier joins r²SCAN's Fermi level to the bulk's HSE06 band edges through the electrostatic potential in that middle, with spin–orbit coupling in the valence edge. It and the interface energy are means of the cell's two interfaces. The interface energy is against the bulk semiconductor and the strained contact, whose strain energy is the learned potential's, at the chemical potentials given, which are in the middle of any range that is left free, and against the pure element for any added atoms. That with no reservoir has each cell at the potentials that favour it least, of those that the two crystals allow. A relaxation has settled once its forces are under 0.12 eV/Å and the next step promises under 0.03 eV, or once they are under 0.35 eV/Å and two steps have gained under 0.03 eV.", "check_against_measurements": {"summary": "This method failed its comparison with measurements on such contacts. Against published electron barriers of 13 contacts on GaN and AlN, it was 1.16 eV off (root mean square), though studies of n-type and p-type layers differ by more than that among themselves. Within one study, the difference between two contacts was 1.00 eV off, which is worse than the 0.42 eV of predicting none. AlGaN₂, BN, most compounds and interface energies are unchecked. That comparison came before the search was made to favour stoichiometric faces, and a rerun of most of its cases was still worse than predicting none. The calculated gaps of GaN and AlN are 3.15 and 5.61 eV, against a measured 3.43 (Liu et al., MRS Proceedings) and 6.02 (Physical Review B 82, 075208, 2010). So these values are this method's, and aren't known to be a real contact's.", "properties": {}}, "notes": ["with one cell, the barrier is that of the arrangement found, and another search could give a different one", "every interface is clean and at 0 K; the search lets the outer 3 to 4 Å of each crystal mix, which for a reactive metal can take up most or all of the contact, as that may be only 11 Å thick", "the search is short and can miss the lowest arrangement, and the barriers have no image lowering or band bending", "the k-mesh is shifted to leave out the zone's centre, so states at a band's very edge aren't sampled; a negative barrier means that the Fermi level lies in the band, and its size is rough", "VASP supplied the band edges' small steps from the k-mesh to the true extrema, and the spin–orbit shift", "in choosing the cells, any more or less N than a stoichiometric face has was priced at whichever end of the semiconductor's range of chemical potentials favours it least"], "electron_barrier_eV": 1.05, "hole_barrier_eV": 2.1, "hse06_band_gap_eV": 3.15, "interface_energy_J_per_m2": 2.12, "interface_energy_with_no_reservoir_J_per_m2": 2.71, "values_are": "means over the cells", "cells_without_a_result": 0, "barrier_standard_error_eV": 0.27, "barrier_standard_error_is": "from the 0.27 eV by which such a contact's cells usually scatter", "chemical_potentials_against_the_elements_eV": {"Ga": -0.65, "N": -0.65, "Ta": -0.93, "B": -0.78}, "cells": [{"contact_face": "(010)", "contact_strains_percent": [5.3, 1.4], "area_angstrom2": 66.2, "formula": "B37Ga64N64Ta36", "electron_barrier_eV": 1.05, "hole_barrier_eV": 2.1, "interface_energy_J_per_m2": 2.12, "rough_electron_barriers_at_the_semiconductors_upper_and_lower_faces_from_the_field_in_its_middle_eV": [1.11, 0.98], "k_mesh": [4, 4, 1], "largest_force_eV_per_angstrom": 0.151, "relaxation_settled": true, "thickest_mixed_layer_angstrom": 0.0, "contact_atoms": 73, "contact_atoms_over_3.6_angstrom_from_the_semiconductors": 46, "structure_from_the_learned_potential": {"lattice_angstrom": [[6.377, 0.0, 0.0], [0.0, 10.388, 0.0], [2.828, 3.201, 35.488]], "species": ["Ta", "Ta", "Ta", "Ta", "Ta", "Ta", "B", "B", "B", "B", "B", "B", "B", "B", "B", "B", "B", "B", "Ta", "Ta", "Ta", "Ta", "Ta", "Ta", "N", "N", "Ga", "Ga", "N", "N", "Ga", "Ga", "Ga", "Ga", "N", "N", "N", "N", "Ga", "Ga", "N", "N", "Ga", "Ga", "N", "N", "Ga", "Ga", "Ga", "Ga", "N", "N", "Ga", "Ga", "N", "N", "N", "N", "N", "N", "Ga", "Ga", "Ga", "Ga", "Ga", "N", "Ga", "N", "Ga", "N", "Ga", "N", "Ga", "N", "Ga", "N", "Ga", "N", "Ga", "N", "Ga", "N", "Ga", "N", "Ga", "N", "Ga", "N", "Ga", "N", "Ga", "N", "Ga", "N", "Ga", "N", "Ga", "N", "Ga", "N", "Ga", "N", "Ga", "N", "Ga", "N", "Ga", "N", "Ga", "N", "Ga", "N", "Ga", "N", "Ga", "N", "Ga", "N", "Ga", "N", "Ga", "N", "Ga", "N", "Ga", "N", "Ga", "N", "Ga", "Ga", "N", "N", "Ga", "Ga", "N", "N", "Ga", "N", "N", "Ga", "N", "N", "Ga", "Ga", "Ga", "Ga", "Ga", "N", "N", "Ga", "N", "N", "B", "Ta", "Ta", "Ta", "Ta", "Ta", "Ta", "B", "B", "B", "B", "B", "B", "B", "B", "B", "B", "B", "B", "Ta", "Ta", "Ta", "Ta", "Ta", "Ta", "Ta", "Ta", "Ta", "Ta", "Ta", "Ta", "B", "B", "B", "B", "B", "B", "B", "B", "B", "B", "B", "B", "Ta", "Ta", "Ta", "Ta", "Ta", "Ta"], "cartesian_positions_angstrom": [[4.778, 3.131, -16.188], [1.589, 3.131, -16.188], [4.777, 10.043, -15.989], [1.588, 10.043, -15.989], [1.589, 6.658, -15.978], [4.777, 6.658, -15.978], [6.372, 4.877, -15.486], [3.183, 4.877, -15.486], [3.182, 1.413, -15.437], [6.371, 1.413, -15.437], [3.18, 8.356, -15.138], [6.369, 8.356, -15.138], [4.779, 4.8, -14.518], [1.59, 4.8, -14.518], [4.777, 1.464, -14.498], [1.588, 1.464, -14.498], [1.585, 8.378, -14.207], [4.773, 8.378, -14.207], [6.373, 3.173, -13.806], [3.184, 3.172, -13.806], [0.001, 6.248, -13.368], [3.189, 6.249, -13.368], [6.373, 10.399, -13.315], [3.184, 10.401, -13.314], [4.784, 6.15, -11.982], [1.595, 6.15, -11.982], [1.599, 8.162, -11.931], [4.79, 8.162, -11.931], [1.592, 0.317, -11.899], [4.78, 0.317, -11.899], [1.591, 2.354, -11.853], [4.781, 2.354, -11.853], [4.782, 5.209, -10.24], [1.593, 5.209, -10.24], [1.593, 3.223, -10.106], [4.781, 3.223, -10.106], [1.592, 8.438, -10.046], [4.781, 8.438, -10.046], [4.782, 10.37, -10.005], [1.594, 10.37, -10.005], [-0.001, 5.796, -9.264], [3.188, 5.796, -9.264], [3.187, 7.742, -9.18], [6.375, 7.742, -9.18], [6.376, 0.661, -9.154], [3.188, 0.661, -9.154], [3.188, 2.619, -9.166], [6.376, 2.62, -9.166], [3.188, 5.188, -7.384], [-0.0, 5.188, -7.384], [3.188, 8.418, -7.358], [6.376, 8.418, -7.357], [3.188, 10.379, -7.318], [6.377, 10.379, -7.318], [6.376, 3.239, -7.34], [3.188, 3.239, -7.34], [4.782, 5.829, -6.464], [1.594, 5.829, -6.464], [1.594, 0.637, -6.424], [4.782, 0.637, -6.424], [4.783, 7.783, -6.43], [1.594, 7.783, -6.43], [1.594, 2.597, -6.423], [4.782, 2.597, -6.423], [4.783, -0.003, -4.584], [4.782, 8.43, -4.602], [4.783, 5.197, -4.604], [4.782, 3.241, -4.598], [1.594, -0.003, -4.584], [1.594, 8.43, -4.602], [1.594, 5.197, -4.604], [1.594, 3.241, -4.598], [3.188, 7.792, -3.682], [3.188, 5.836, -3.682], [3.188, 2.599, -3.682], [3.188, 0.642, -3.682], [6.377, 7.792, -3.682], [6.377, 5.836, -3.682], [6.377, 2.599, -3.682], [6.377, 0.642, -3.682], [6.377, 0.002, -1.841], [6.377, 8.433, -1.841], [6.377, 5.196, -1.841], [6.377, 3.239, -1.841], [3.188, 0.002, -1.841], [3.188, 8.433, -1.841], [3.188, 5.196, -1.841], [3.188, 3.239, -1.841], [4.783, 7.792, -0.92], [4.783, 5.836, -0.92], [4.783, 2.599, -0.92], [4.783, 0.642, -0.92], [1.594, 7.792, -0.92], [1.594, 5.836, -0.92], [1.594, 2.599, -0.92], [1.594, 0.642, -0.92], [1.594, 0.002, 0.92], [1.594, 8.433, 0.92], [1.594, 5.196, 0.92], [1.594, 3.239, 0.92], [4.783, 0.002, 0.92], [4.783, 8.433, 0.92], [4.783, 5.196, 0.92], [4.783, 3.239, 0.92], [6.377, 7.792, 1.841], [6.377, 5.836, 1.841], [6.377, 2.599, 1.841], [6.377, 0.642, 1.841], [3.188, 7.792, 1.841], [3.188, 5.836, 1.841], [3.188, 2.599, 1.841], [3.188, 0.642, 1.841], [3.188, 0.002, 3.682], [3.188, 8.433, 3.682], [3.188, 5.196, 3.682], [3.188, 3.239, 3.682], [6.377, 0.002, 3.682], [6.377, 8.433, 3.682], [6.377, 5.196, 3.682], [6.377, 3.239, 3.682], [1.61, 7.807, 4.618], [1.585, 5.851, 4.591], [1.585, 2.584, 4.566], [1.586, 0.63, 4.607], [4.813, 7.808, 4.626], [4.775, 5.852, 4.593], [4.778, 2.584, 4.568], [4.774, 0.628, 4.61], [1.541, 5.214, 6.406], [4.741, 5.221, 6.411], [4.73, 3.278, 6.395], [1.525, 3.273, 6.395], [1.571, 10.366, 6.447], [4.76, 10.358, 6.451], [1.749, 8.416, 6.5], [4.976, 8.411, 6.523], [3.129, 2.641, 7.228], [3.14, 0.699, 7.287], [6.33, 0.702, 7.29], [6.315, 2.637, 7.266], [3.128, 5.77, 7.357], [6.326, 5.801, 7.377], [3.396, 7.737, 7.429], [0.252, 7.743, 7.55], [2.941, 4.985, 9.164], [6.096, 5.037, 9.181], [6.07, 0.622, 9.198], [2.914, 2.955, 9.17], [6.099, 3.004, 9.178], [2.904, 0.772, 9.217], [4.024, 8.025, 9.287], [1.288, 8.009, 9.37], [2.686, 8.037, 9.9], [4.483, 2.91, 10.676], [1.263, 2.911, 10.678], [4.398, 9.628, 10.807], [4.406, 6.48, 10.84], [1.204, 9.656, 10.848], [1.201, 6.45, 10.881], [6.029, 1.161, 11.624], [2.836, 1.143, 11.638], [2.834, 4.625, 11.658], [6.026, 4.609, 11.664], [2.782, 8.066, 11.742], [5.972, 8.071, 11.748], [4.428, 1.163, 12.551], [1.235, 1.172, 12.564], [4.426, 4.601, 12.577], [1.234, 4.59, 12.594], [4.393, 8.074, 12.685], [1.208, 8.073, 12.688], [2.84, 2.875, 13.302], [6.023, 2.873, 13.313], [6.002, 9.859, 13.33], [2.819, 9.856, 13.332], [2.82, 6.301, 13.339], [6.002, 6.301, 13.341], [4.418, 1.163, 15.156], [4.412, 8.098, 15.147], [4.418, 4.586, 15.137], [1.23, 1.162, 15.156], [1.223, 8.097, 15.145], [1.23, 4.586, 15.138], [6.012, 2.861, 15.863], [6.008, 9.836, 15.87], [6.008, 6.343, 15.827], [2.824, 2.861, 15.861], [2.82, 9.836, 15.87], [2.82, 6.342, 15.827], [4.416, 2.868, 16.917], [4.415, 9.83, 16.921], [4.415, 6.342, 16.848], [1.228, 2.868, 16.917], [1.227, 9.83, 16.921], [1.226, 6.343, 16.848], [6.011, 1.156, 17.663], [6.011, 8.1, 17.571], [6.012, 4.589, 17.571], [2.822, 1.156, 17.664], [2.822, 8.099, 17.57], [2.823, 4.589, 17.572]]}, "structure_relaxed_in_r2scan": {"lattice_angstrom": [[6.377, 0.0, 0.0], [0.0, 10.388, 0.0], [2.799, 3.128, 35.516]], "species": ["Ta", "Ta", "Ta", "Ta", "Ta", "Ta", "B", "B", "B", "B", "B", "B", "B", "B", "B", "B", "B", "B", "Ta", "Ta", "Ta", "Ta", "Ta", "Ta", "N", "N", "Ga", "Ga", "N", "N", "Ga", "Ga", "Ga", "Ga", "N", "N", "N", "N", "Ga", "Ga", "N", "N", "Ga", "Ga", "N", "N", "Ga", "Ga", "Ga", "Ga", "N", "N", "Ga", "Ga", "N", "N", "N", "N", "N", "N", "Ga", "Ga", "Ga", "Ga", "Ga", "N", "Ga", "N", "Ga", "N", "Ga", "N", "Ga", "N", "Ga", "N", "Ga", "N", "Ga", "N", "Ga", "N", "Ga", "N", "Ga", "N", "Ga", "N", "Ga", "N", "Ga", "N", "Ga", "N", "Ga", "N", "Ga", "N", "Ga", "N", "Ga", "N", "Ga", "N", "Ga", "N", "Ga", "N", "Ga", "N", "Ga", "N", "Ga", "N", "Ga", "N", "Ga", "N", "Ga", "N", "Ga", "N", "Ga", "N", "Ga", "N", "Ga", "N", "Ga", "Ga", "N", "N", "Ga", "Ga", "N", "N", "Ga", "N", "N", "Ga", "N", "N", "Ga", "Ga", "Ga", "Ga", "Ga", "N", "N", "Ga", "N", "N", "B", "Ta", "Ta", "Ta", "Ta", "Ta", "Ta", "B", "B", "B", "B", "B", "B", "B", "B", "B", "B", "B", "B", "Ta", "Ta", "Ta", "Ta", "Ta", "Ta", "Ta", "Ta", "Ta", "Ta", "Ta", "Ta", "B", "B", "B", "B", "B", "B", "B", "B", "B", "B", "B", "B", "Ta", "Ta", "Ta", "Ta", "Ta", "Ta"], "cartesian_positions_angstrom": [[4.784, 3.218, -16.142], [1.594, 3.218, -16.142], [4.782, 10.129, -15.994], [1.597, 10.128, -15.994], [1.595, 6.692, -16.014], [4.783, 6.692, -16.014], [6.377, 4.943, -15.444], [3.188, 4.943, -15.442], [3.188, 1.501, -15.398], [6.377, 1.501, -15.396], [3.188, 8.414, -15.202], [6.376, 8.415, -15.202], [4.784, 4.888, -14.459], [1.594, 4.889, -14.459], [4.782, 1.523, -14.461], [1.594, 1.524, -14.461], [1.593, 8.411, -14.244], [4.782, 8.41, -14.244], [6.376, 3.247, -13.75], [3.188, 3.244, -13.752], [0.0, 6.454, -13.445], [3.189, 6.456, -13.439], [6.376, 10.369, -13.341], [3.187, 10.379, -13.34], [4.779, 6.17, -12.01], [1.595, 6.171, -12.009], [1.59, 8.19, -11.905], [4.789, 8.192, -11.905], [1.592, 0.242, -11.898], [4.784, 0.241, -11.898], [1.593, 2.268, -11.868], [4.782, 2.266, -11.868], [4.782, 5.223, -10.276], [1.594, 5.223, -10.276], [1.594, 3.223, -10.126], [4.782, 3.223, -10.127], [1.594, 8.442, -9.995], [4.782, 8.442, -9.995], [4.782, 10.358, -9.981], [1.594, 10.358, -9.981], [-0.001, 5.794, -9.271], [3.188, 5.794, -9.27], [3.188, 7.735, -9.167], [6.376, 7.735, -9.166], [6.377, 0.674, -9.152], [3.188, 0.674, -9.152], [3.188, 2.635, -9.183], [6.376, 2.635, -9.183], [3.188, 5.187, -7.401], [-0.0, 5.187, -7.401], [3.188, 8.422, -7.339], [6.377, 8.422, -7.338], [3.188, 10.381, -7.322], [6.377, 10.381, -7.321], [6.377, 3.24, -7.342], [3.188, 3.24, -7.342], [4.782, 5.829, -6.467], [1.594, 5.829, -6.467], [1.594, 0.64, -6.422], [4.782, 0.64, -6.422], [4.782, 7.782, -6.428], [1.594, 7.782, -6.428], [1.594, 2.6, -6.431], [4.782, 2.6, -6.431], [4.783, -0.002, -4.587], [4.783, 8.431, -4.594], [4.783, 5.196, -4.611], [4.783, 3.24, -4.597], [1.594, -0.002, -4.587], [1.594, 8.431, -4.594], [1.594, 5.196, -4.611], [1.594, 3.24, -4.597], [3.188, 7.792, -3.682], [3.188, 5.836, -3.682], [3.188, 2.599, -3.682], [3.188, 0.642, -3.682], [6.377, 7.792, -3.682], [6.377, 5.836, -3.682], [6.377, 2.599, -3.682], [6.377, 0.642, -3.682], [6.377, 0.002, -1.841], [6.377, 8.433, -1.841], [6.377, 5.196, -1.841], [6.377, 3.239, -1.841], [3.188, 0.002, -1.841], [3.188, 8.433, -1.841], [3.188, 5.196, -1.841], [3.188, 3.239, -1.841], [4.783, 7.792, -0.92], [4.783, 5.836, -0.92], [4.783, 2.599, -0.92], [4.783, 0.642, -0.92], [1.594, 7.792, -0.92], [1.594, 5.836, -0.92], [1.594, 2.599, -0.92], [1.594, 0.642, -0.92], [1.594, 0.002, 0.92], [1.594, 8.433, 0.92], [1.594, 5.196, 0.92], [1.594, 3.239, 0.92], [4.783, 0.002, 0.92], [4.783, 8.433, 0.92], [4.783, 5.196, 0.92], [4.783, 3.239, 0.92], [6.377, 7.792, 1.841], [6.377, 5.836, 1.841], [6.377, 2.599, 1.841], [6.377, 0.642, 1.841], [3.188, 7.792, 1.841], [3.188, 5.836, 1.841], [3.188, 2.599, 1.841], [3.188, 0.642, 1.841], [3.188, 0.002, 3.682], [3.188, 8.433, 3.682], [3.188, 5.196, 3.682], [3.188, 3.239, 3.682], [6.377, 0.002, 3.682], [6.377, 8.433, 3.682], [6.377, 5.196, 3.682], [6.377, 3.239, 3.682], [1.61, 7.804, 4.62], [1.587, 5.849, 4.578], [1.584, 2.584, 4.579], [1.587, 0.633, 4.595], [4.812, 7.806, 4.631], [4.776, 5.85, 4.583], [4.777, 2.584, 4.581], [4.774, 0.631, 4.599], [1.549, 5.217, 6.405], [4.748, 5.224, 6.414], [4.729, 3.278, 6.403], [1.524, 3.274, 6.403], [1.578, 10.365, 6.444], [4.76, 10.359, 6.451], [1.757, 8.419, 6.479], [4.976, 8.416, 6.506], [3.126, 2.636, 7.243], [3.147, 0.7, 7.281], [6.34, 0.701, 7.268], [6.311, 2.634, 7.287], [3.137, 5.78, 7.338], [6.338, 5.809, 7.348], [3.403, 7.734, 7.42], [0.266, 7.743, 7.546], [2.917, 5.016, 9.165], [6.085, 5.079, 9.174], [6.068, 0.561, 9.173], [2.902, 2.952, 9.196], [6.079, 3.007, 9.206], [2.88, 0.752, 9.221], [3.997, 8.031, 9.278], [1.275, 7.997, 9.339], [2.658, 8.043, 9.854], [4.452, 2.918, 10.694], [1.234, 2.927, 10.695], [4.38, 9.641, 10.831], [4.38, 6.47, 10.862], [1.198, 9.671, 10.881], [1.199, 6.436, 10.905], [6.005, 1.168, 11.662], [2.814, 1.156, 11.672], [2.813, 4.605, 11.704], [6.002, 4.599, 11.708], [2.764, 8.068, 11.723], [5.962, 8.069, 11.744], [4.408, 1.155, 12.58], [1.214, 1.162, 12.595], [4.406, 4.606, 12.618], [1.212, 4.597, 12.637], [4.381, 8.072, 12.666], [1.193, 8.067, 12.679], [2.815, 2.871, 13.342], [6.003, 2.866, 13.35], [5.982, 9.839, 13.362], [2.799, 9.861, 13.36], [2.799, 6.298, 13.373], [5.98, 6.322, 13.375], [4.397, 1.152, 15.189], [4.387, 8.084, 15.173], [4.397, 4.582, 15.175], [1.208, 1.15, 15.191], [1.206, 8.086, 15.172], [1.209, 4.582, 15.176], [5.992, 2.859, 15.902], [5.989, 9.821, 15.903], [5.989, 6.337, 15.873], [2.803, 2.859, 15.899], [2.8, 9.823, 15.896], [2.8, 6.336, 15.867], [4.396, 2.864, 16.95], [4.395, 9.817, 16.944], [4.394, 6.336, 16.896], [1.204, 2.864, 16.951], [1.206, 9.816, 16.944], [1.207, 6.338, 16.896], [5.989, 1.145, 17.685], [5.987, 8.09, 17.609], [5.989, 4.578, 17.621], [2.8, 1.145, 17.681], [2.799, 8.092, 17.608], [2.801, 4.575, 17.618]]}}], "notes_on_the_results": {"notes": ["the search could add or remove atoms at the chemical potentials given, as if from a reservoir, and the interface energy includes what that gained; had the two crystals been their only source, with pure elements left over, the same cells would give 2.71 J/m², or less if those elements reacted in turn"]}, "run_times": ["structure search with the learned potential PET-MAD (201 atoms): 828 s on 16 vCPUs (Intel Xeon).", "r²SCAN relaxation in our DFT code (201 atoms): 521 s on 16 vCPUs (AMD EPYC).", "r²SCAN single point in our DFT code (201 atoms): 2,322 s on 16 vCPUs (Intel Xeon)."]}